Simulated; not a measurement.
{"formula": "Li2CeThTe4", "space_group": "P2/m", "property": "band gap", "method": {"name": "HSE06, without phonons or spin–orbit coupling", "program": "dft", "known_error": "In our tests HSE06 left no gap in two magnets that are measured to have one of about 1 eV or more."}, "notes": ["The calculation keeps the crystal's symmetry, so it could miss a gap that needs orbitals or charges to order, or atoms to pair.", "The remaining notes are on the crystal's structure and ground state.", "r²SCAN leaves the 4f electron of trivalent Ce at the Fermi level, which can make an insulator a metal. A partly filled 4f shell has several states in r²SCAN, and a calculation can end in one that is up to 0.1 eV per atom above the lowest.", "r²SCAN+rVV10 can give a metal moments that are too large, or that the real one lacks, and can choose the wrong order."], "caution": "Some of these results are doubtful; see the notes after them.", "structure": {"cell": {"a": 7.559, "b": 4.389, "c": 7.646, "beta": 109.47}, "sites": [["Li", "1a", 0, 0, 0], ["Li", "1f", 0, 0.5, 0.5], ["Ce", "1e", 0.5, 0.5, 0], ["Th", "1g", 0.5, 0, 0.5], ["Te", "2m", 0.233, 0, 0.7398], ["Te", "2n", 0.2326, 0.5, 0.2476]], "relaxed_in": "r²SCAN+rVV10", "starting_structure": "a calculated one from the Alexandria database"}, "values": {"band_gap_eV": 0.0}, "ground_state": {"method": "r²SCAN+rVV10", "program": "dft", "energy_above_hull_meV_per_atom": 55, "band_gap_eV": 0.0, "band_gap_with_spin_orbit_eV": 0.0, "magnetic_order": "antiferromagnetic", "kind_of_order_is_decided_in_this_method": false}, "notes_on_the_results": {"notes": ["HSE06's state is the lower of two that were found with the d or f orbitals filled differently, by 3 meV per atom.", "The remaining notes are on the crystal's structure and ground state.", "The magnetic order is undecided, since the states that were compared may fill their orbitals differently."]}, "run_times": {"this_property": ["HSE06 single point with band energies, 2 runs (16 atoms, 36 k-points, bands at 9 k-points, spin-polarised): 18 to 75 min each on 32 vCPUs (Intel Xeon).", "PBEsol+U single point, 2 runs (16 atoms, 6 k-points, spin-polarised): 18 s to 3.1 min each on 4 vCPUs (Intel Xeon).", "PBEsol+U search for the lowest filling of the orbitals (16 atoms, 6 k-points, spin-polarised, light settings): 2.2 min on 4 vCPUs (Intel Xeon).", "Together these used 50 vCPU-hours."]}}